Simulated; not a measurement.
{"formula": "RuAs2", "space_group": "Pnnm", "property": "relaxed structure and ground state", "method": {"name": "vdW-DF-cx", "program": "VASP 6.6.1", "in_general": "The crystal is relaxed with density functional theory in VASP, a plane-wave PAW code, using vdW-DF-cx, a nonlocal van der Waals functional, with spin. DFT starts from a learned potential's guess (PET-MAD or PET-OMat) where that lies near the starting structure, and from the starting structure too where the guess goes far. A few collinear magnetic orders are tried wherever a moment survives, and the relaxation keeps the starting symmetry unless such an order lowers it. All this is at 0 K, for perfectly ordered crystals, without zero-point energy, spin–orbit coupling or a Hubbard U. VASP gives the energies, forces and stresses, and our own optimiser moves the atoms and the cell, with the stress corrected for the finite cutoff."}, "structure": {"cell": {"a": 5.438, "b": 6.183, "c": 2.973}, "sites": [["Ru", "2a", 0, 0, 0], ["As", "4g", 0.1704, 0.3652, 0]], "relaxed_in": "vdW-DF-cx", "starting_structure": "a measured one from the Crystallography Open Database", "before_relaxation": {"space_group": "Pnnm", "cell": {"a": 5.428, "b": 6.183, "c": 2.968}, "sites": [["Ru", "2a", 0, 0, 0], ["As", "4g", 0.17, 0.3666, 0]]}}, "values": {"volume_Å3_per_atom": 16.66, "density_g_per_cm3": 8.34, "formation_energy_eV_per_atom": -0.398, "band_gap_eV": 0.44, "least_direct_gap_eV": 0.8, "magnetic_order": "none"}, "measured": ["Measured at an unlisted temperature: a = 5.428 Å, b = 6.183 Å and c = 2.968 Å (Acta Chemica Scandinavica A 31, 253, 1977; COD 9009914). The relaxed volume is 0.3% larger. In the measured cell, the relaxed fractional coordinates put every atom within 0.01 Å of its measured place."], "notes_on_the_results": {"notes": ["Relaxed RuAs₂: space group Pnnm, 6 atoms in the primitive cell, 16.66 Å³ per atom, 8.34 g/cm³", "Neighbours: Ru has 6 As (2 at 2.44 and 4 at 2.47 Å) and 2 Ru at 2.97 Å [RuAs₆ octahedron, angles 74 to 106°]. As has 3 Ru (1 at 2.44 and 2 at 2.47 Å) and 1 As at 2.49 Å.", "Formation energy: −0.398 eV per atom, from hcp Ru (space group P6_3/mmc) and grey As (space group R-3m).", "Magnetism: no moments survive from a start with parallel spins.", "Band gap (vdW-DF-cx): 0.44 eV, indirect, from a point near k = (0.5, 0.5, 0.16) to a point near k = (0, 0, 0.25). The least direct gap is 0.80 eV, at a point near k = (0, 0.25, 0.26). Here k is in the reciprocal axes of the conventional cell."]}, "run_times": {"this_calculation": ["VASP, vdW-DF-cx single point, 3 runs (6 atoms): from 34 s (54 k-points, spin-polarised, light settings) to 54 s (256 k-points) on 16 vCPUs, summing to 2.3 min.", "The learned potential PET-OMat, finite-difference Hessian to precondition DFT's relaxation (6 atoms): 8 s on 4 vCPUs (Intel Xeon).", "VASP, vdW-DF-cx relaxation (6 atoms, 108 k-points, 4 steps): 97 s on 16 vCPUs (Intel Xeon).", "VASP, vdW-DF-cx single point with band energies (6 atoms, 200 k-points, bands at 313 k-points): 96 s on 16 vCPUs (AMD EPYC).", "Together these used 89 vCPU-minutes."]}}